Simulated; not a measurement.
{"subject": "A step of wet etching: the Ge–H bond of GeH(SiH₃)(OH)–H, attacked in water by HO₂⁻, as an oxidant, with 3 further water molecules", "context": "The cluster is a free molecule that stands for one site of SiGe, with no lattice to hold it. The etchant is met in the SC-1 clean. Clusters and etchants are crossed systematically, so this needn't be a workable etch, and one step's rate isn't a film's etch rate.", "cluster_smiles": "[OH][GeH:1]([SiH3])[H:2]", "etchant_smiles": "[O-:3][OH:4]", "numbered_atoms": "1 is the centre, 2 leaves it, and 3 or an atom like it attacks, and parts from 4. Protons on N, O, S and halogens are free to move, so the names are of the starting forms.", "total_charge": -1, "method": {"search": "A learned potential (OrbMol-v2), with a correction for the solvent that we fitted to DFT, searched at random for the complexes, intermediates and saddles, with protons passing directly or by way of the other molecules. It kept only paths on which the named etchant breaks the named bond, though a water may bind the centre too, and which leave the cluster's other bonds whole. So an attack by another of the molecules, on another bond or on a capping group may be faster. Most of that search ran on a quicker network that we taught to copy the potential, which then refined the lowest. All structures are closed shells, so no path by way of radicals, or of the solid's own electrons and holes, was searched.", "structures_and_vibrations": "B3LYP-D4 in PySCF, in a C-PCM continuum of water with SMD's radii (but at least 2 Å for metals), then converged the lowest candidates, followed each saddle downhill to both its ends by relaxations in short steps, and gave the vibrations, by differences of its forces. Its basis is def2-SVP on H to F, and def2-TZVP on heavier atoms without the main groups' f functions, with diffuse functions on N, chalcogens and halogens. Every structure, vibration and energy here is from DFT or beyond. ", "energies": "Final energies are single points by PySCF, in the def2-TZVPD basis with density fitting, in SMD's continuum of water at 25 °C, with SMD18's radii for Br and I and at least 2 Å for each metal. Elements past Kr have def2's scalar-relativistic core potentials, and there is no other relativity, no spin–orbit coupling and no counterpoise correction. The second continuum is C-PCM, with 1.2 times the van der Waals radii (1.32 Å for H, and at least 2.4 Å for metals) and no surface tensions. The values in a vacuum are on the same structures. There most ions with two or more negative charges don't bind their last electrons, which only the basis holds in. CCSD(T) is a composite estimate of its basis limit in a vacuum, with ωB97M-V's solvation energy added: Hartree–Fock in quadruple zeta, MP2's correlation extrapolated from triple and quadruple zeta (both by PySCF), and Psi4's DLPNO-CCSD(T) less its local MP2 in triple zeta, with its normal cut-offs, but for a tight one on pairs and looser ones on triples. The bases are jun-cc-pV(n+d)Z for H, B to F and Al to Cl, cc-pwCVnZ for the d block, and aug-cc-pwCVnZ less its highest diffuse shell for the heavier p block, with core potentials from Cu on. The d block's outer cores and the heavier p block's d shells are correlated, and other cores are frozen. On 14 small reactions of ours, the local approximation was 0.014 eV (0.6% of their mean size) from canonical CCSD(T) on average, and at most 0.04 eV (3%), and bound every complex a little too weakly.", "charges_and_bond_orders": "Charges, Wiberg's bond orders (both in intrinsic atomic orbitals) and frontier levels are ωB97M-V's in SMD. Atoms are numbered by their lines in that point's own structure, and angles are in degrees.", "free_energies": "A free energy adds to each method's energy the zero-point and thermal terms of a rigid rotor and harmonic oscillator, with Grimme's free-rotor entropy for soft modes, at 1 mol/L. Each state is the lowest arrangement that was found for it, with no symmetry number or entropy of conformers, so values are for one bond. Changes of conformer and of hydrogen bonds, the moves of protons away from an intermediate's centre or within the reactants' and products' complexes, and a metal's uptake of water are all taken to be fast.", "barriers_and_rates": "The barrier is the largest rise in free energy along the path, from the separate reactants, their complex, or any intermediate that is reached before that rise's top. B3LYP-D4, with estimated thermal terms, judges which minima off the path are so reached. But where such a minimum seemed deep enough to raise the barrier, and its way in lay within about 30 kJ/mol of that top, ωB97M-V at 25 °C settles it for all methods. Every method's barrier is along the path that is lowest by ωB97M-V, which needn't be its own lowest. Rates are Eyring's, with no tunnelling or recrossing. The continuum is that of pure water at 25 °C at every temperature, which is a rough stand-in for a hot or concentrated bath, and its own entropy is counted in the energy. Bringing molecules together costs a gas's entropy here, so a barrier from the separate reactants probably grows too fast with temperature, by roughly 15 kJ/mol in 100 K, and these rates give no reliable activation energy."}, "known_errors": "These calculations missed their check against measurements, in every method. On 31 measured rates of molecules in water, ωB97M-V's barriers are 13 kJ/mol (17%) off on average, which is over a hundredfold in rate. It orders 49 of 53 clearly different pairs of molecules' rates rightly, but its differences are about as far off as the measured ones are large. Against 19 etch rates of Si, Ge and their compounds, each taken as one site's barrier, it's 27 kJ/mol (30%) off, and orders only 16 of 21 clear pairs rightly, so it doesn't predict selectivities. Its 22 activation energies are 30 kJ/mol (51%) too low on average. No molecule tested an oxidation, fluoride's attack on Si, or any bond of Si or Ge but Si–O, and nothing tested HfO₂, ZrO₂, a low-k film or any III–V compound but AlN. For bonds of Ge, ωB97M-V rightly makes SiGe slower than Si in TMAH, but with a barrier 40 kJ/mol (46%) too high. That of Ge in H₂O₂ is 57 (83%) too high, which wrongly makes it slower than Si there, though it really etches far faster. In our oxidations by peroxides, ωB97M-V is on average 14 kJ/mol (about 12% of the barrier) above CCSD(T) at 100 highest saddles whose O–O is over 1.7 Å, by up to 49, but on average level with it at 292 shorter ones. So a barrier with a long O–O is probably too high, and its choice between two mechanisms with unlike O–O lengths is unreliable. The products' complex is the lowest oxidised form that was found, which may lie further steps beyond the last saddle. In our own tests, three new searches in place of the one, with an earlier and less thorough way of following them up, moved 102 barriers by 4 kJ/mol (6%) on average, 13 of them by over 10, and by at most 26. Converging and vibrating the structures again in a triple-zeta basis on every atom moved 21 smaller cases' barriers by 1.2 kJ/mol (1.4%) on average, and by at most 4. The forces leave out the grid's response. Adding it, on a finer grid, moved 34 structures' free energies by 0.3 kJ/mol on average (0.4% of a typical barrier), and by at most 3.", "separate_reactants": {"about": "The zero of every level is the cluster alone at 1 mol/L, and the etchant together with its waters at 1 mol/L, each in the continuum. The etchant's waters are arranged as in a further search, for forms with fewer hydrogen bonds, whose softer vibrations lower the free energy. ", "cluster": {"centre": "Ge2", "centre's_charge": 0.67, "centre's_neighbours": [{"atoms": "Ge2–H5", "group": "H, which leaves", "length_ang": 1.544, "bond_order": 0.93, "charge": -0.11}, {"atoms": "Ge2–O1", "group": "OH", "length_ang": 1.836, "bond_order": 0.74, "charge": -0.9, "hydrogen_bonds_accepted": 0, "angle_from_the_leaving_atom": 107}, {"atoms": "Ge2–Si3", "group": "SiH₃", "length_ang": 2.39, "bond_order": 0.98, "charge": 0.43, "angle_from_the_leaving_atom": 114}, {"atoms": "Ge2–H6", "group": "H", "length_ang": 1.544, "bond_order": 0.93, "charge": -0.11, "angle_from_the_leaving_atom": 109}], "highest_filled_eV": -10.157, "lowest_empty_eV": 1.017}, "etchant_with_its_waters": {"molecules": "HO₂⁻ + 3 H₂O", "highest_filled_eV": -8.871, "imaginary_modes_counted_as_real_per_cm": ["54i"]}}, "mechanism": "oxidation in several steps", "lowest_path_found": [{"point": "the reactants' complex", "molecules": "GeSiH₅O⁻ + H₂O₂ + 3 H₂O", "free_energy_at_25_C_kJ_per_mol": {"ωB97M-V": 27.3, "PBE0-D3(BJ)": 18.4, "r²SCAN-D4": 14.6, "LC-ωPBE-D3(BJ)": 27.2, "CCSD(T)": 26.4, "ωB97M-V in C-PCM": 17.7}, "energy_without_thermal_terms_by_ωB97M-V_kJ_per_mol": -35.6, "centre": "Ge2", "centre's_charge": 0.65, "centre's_neighbours": [{"atoms": "Ge2–H4", "group": "H, which leaves", "length_ang": 1.554, "bond_order": 0.92, "charge": -0.13}, {"atoms": "Ge2–O1", "group": "O", "length_ang": 1.783, "bond_order": 0.86, "charge": -0.95, "hydrogen_bonds_accepted": 3, "angle_from_the_leaving_atom": 109}, {"atoms": "Ge2–Si3", "group": "SiH₃", "length_ang": 2.401, "bond_order": 0.96, "charge": 0.38, "angle_from_the_leaving_atom": 111}, {"atoms": "Ge2–H11", "group": "H", "length_ang": 1.553, "bond_order": 0.92, "charge": -0.13, "angle_from_the_leaving_atom": 108}], "imaginary_modes_counted_as_real_per_cm": ["6i"]}, {"point": "held point 1", "what": "No lower saddle was found for this part, in which Ge2–O5 forms. In its place this is the structure relaxed with H4–O5 held apart, from which DFT falls to this part's other end when it's let go. But that descent doesn't close the held bond, and stops with those atoms still 2.54 Å apart.", "force_left_on_that_bond_eV_per_ang": 0.11, "free_energy_at_25_C_kJ_per_mol": {"ωB97M-V": 34.3, "PBE0-D3(BJ)": 36.4, "r²SCAN-D4": 31.6, "LC-ωPBE-D3(BJ)": 40.6, "CCSD(T)": 39.3, "ωB97M-V in C-PCM": 28.6}, "energy_without_thermal_terms_by_ωB97M-V_kJ_per_mol": -28.2, "centre": "Ge2", "centre's_charge": 0.65, "centre's_neighbours": [{"atoms": "Ge2–H4", "group": "H, which leaves", "length_ang": 1.549, "bond_order": 0.93, "charge": -0.11}, {"atoms": "Ge2–O1", "group": "OH", "length_ang": 1.856, "bond_order": 0.69, "charge": -0.91, "hydrogen_bonds_accepted": 0, "angle_from_the_leaving_atom": 105}, {"atoms": "Ge2–Si3", "group": "SiH₃", "length_ang": 2.38, "bond_order": 0.97, "charge": 0.43, "angle_from_the_leaving_atom": 115}, {"atoms": "Ge2–H11", "group": "H", "length_ang": 1.541, "bond_order": 0.94, "charge": -0.11, "angle_from_the_leaving_atom": 110}], "other_changing_bonds": [{"atoms": "H4–O5", "length_ang": 3.366, "bond_order": 0}]}, {"point": "intermediate 1", "what": "an adduct", "molecules": "GeSiH₇O₃⁻ + 3 H₂O", "free_energy_at_25_C_kJ_per_mol": {"ωB97M-V": 30.1, "PBE0-D3(BJ)": 32.7, "r²SCAN-D4": 26.1, "LC-ωPBE-D3(BJ)": 37.9, "CCSD(T)": 39.3, "ωB97M-V in C-PCM": 21.1}, "energy_without_thermal_terms_by_ωB97M-V_kJ_per_mol": -40.9, "centre": "Ge2", "centre's_charge": 0.64, "centre's_neighbours": [{"atoms": "Ge2–H4", "group": "H, which leaves", "length_ang": 1.542, "bond_order": 0.92, "charge": -0.12}, {"atoms": "Ge2–O1", "group": "OH", "length_ang": 1.993, "bond_order": 0.48, "charge": -0.91, "hydrogen_bonds_accepted": 1, "angle_from_the_leaving_atom": 89}, {"atoms": "Ge2–Si3", "group": "SiH₃", "length_ang": 2.39, "bond_order": 0.96, "charge": 0.4, "angle_from_the_leaving_atom": 120}, {"atoms": "Ge2–O5", "group": "O(O)", "length_ang": 2.122, "bond_order": 0.36, "charge": -0.56, "hydrogen_bonds_accepted": 1, "angle_from_the_leaving_atom": 82}, {"atoms": "Ge2–H11", "group": "H", "length_ang": 1.542, "bond_order": 0.92, "charge": -0.13, "angle_from_the_leaving_atom": 120}]}, {"point": "saddle 1", "what": "Between the two ends of its descents, H4–O6 forms, Ge2–H4 breaks and O5–O6 breaks.", "unstable_mode_per_cm": "860i", "that_mode_mostly_changes": ["H4–O6"], "free_energy_at_25_C_kJ_per_mol": {"ωB97M-V": 127.0, "PBE0-D3(BJ)": 113.0, "r²SCAN-D4": 80.4, "LC-ωPBE-D3(BJ)": 153.9, "CCSD(T)": 121.3, "ωB97M-V in C-PCM": 125.0}, "energy_without_thermal_terms_by_ωB97M-V_kJ_per_mol": 62.0, "centre": "Ge2", "centre's_charge": 0.77, "centre's_neighbours": [{"atoms": "Ge2–H4", "group": "H, which leaves", "length_ang": 1.651, "bond_order": 0.59, "charge": -0.03}, {"atoms": "Ge2–O1", "group": "OH", "length_ang": 1.894, "bond_order": 0.61, "charge": -0.93, "hydrogen_bonds_accepted": 0, "angle_from_the_leaving_atom": 96}, {"atoms": "Ge2–Si3", "group": "SiH₃", "length_ang": 2.395, "bond_order": 0.95, "charge": 0.38, "angle_from_the_leaving_atom": 119}, {"atoms": "Ge2–O6", "group": "O(O)", "length_ang": 2.023, "bond_order": 0.45, "charge": -0.57, "hydrogen_bonds_accepted": 1, "angle_from_the_leaving_atom": 49}, {"atoms": "Ge2–H11", "group": "H", "length_ang": 1.541, "bond_order": 0.92, "charge": -0.12, "angle_from_the_leaving_atom": 117}], "other_changing_bonds": [{"atoms": "H4–O6", "length_ang": 1.567, "bond_order": 0.27}, {"atoms": "O5–O6", "length_ang": 1.773, "bond_order": 0.61}]}, {"point": "the products' complex", "molecules": "GeSiH₅O₂⁻ + 4 H₂O", "free_energy_at_25_C_kJ_per_mol": {"ωB97M-V": -350.6, "PBE0-D3(BJ)": -353.3, "r²SCAN-D4": -357.5, "LC-ωPBE-D3(BJ)": -351.9, "CCSD(T)": -361.5, "ωB97M-V in C-PCM": -352.8}, "energy_without_thermal_terms_by_ωB97M-V_kJ_per_mol": -419.7, "centre": "Ge2", "centre's_charge": 0.99, "centre's_neighbours": [{"atoms": "Ge2–H4", "group": "H(O), which leaves", "length_ang": 2.848, "bond_order": 0, "charge": 0.37}, {"atoms": "Ge2–O1", "group": "OH", "length_ang": 1.834, "bond_order": 0.72, "charge": -0.93, "hydrogen_bonds_accepted": 0}, {"atoms": "Ge2–Si3", "group": "SiH₃", "length_ang": 2.405, "bond_order": 0.92, "charge": 0.35}, {"atoms": "Ge2–O5", "group": "O", "length_ang": 1.766, "bond_order": 0.89, "charge": -0.97, "hydrogen_bonds_accepted": 2}, {"atoms": "Ge2–H11", "group": "H", "length_ang": 1.548, "bond_order": 0.9, "charge": -0.13}]}], "barrier": {"at_25_C_kJ_per_mol": {"ωB97M-V": 127.0, "PBE0-D3(BJ)": 113.0, "r²SCAN-D4": 80.4, "LC-ωPBE-D3(BJ)": 153.9, "CCSD(T)": 121.3, "ωB97M-V in C-PCM": 125.0}, "range_over_the_methods_kJ_per_mol": 73.5, "that_range_as_percent_of_ωB97M-V's_barrier": 58, "by_ωB97M-V_it_runs": "from the separate reactants to saddle 1", "its_parts_by_ωB97M-V_kJ_per_mol": {"energy_in_a_vacuum": 2.0, "the_continuum": 60.0, "zero_point_energy": 6.9, "thermal_enthalpy": -2.9, "minus_T_times_entropy": 61.0}, "the_same_rise_by_the_structures'_B3LYP-D4_kJ_per_mol": 115.4}, "rates": [{"celsius": 25, "barrier_by_ωB97M-V_kJ_per_mol": 127.0, "log10_of_the_rate_per_second_with_1_mol_per_L_of_etchant": {"ωB97M-V": -9.5, "PBE0-D3(BJ)": -7.0, "r²SCAN-D4": -1.3, "LC-ωPBE-D3(BJ)": -14.2, "CCSD(T)": -8.5, "ωB97M-V in C-PCM": -9.1}, "log10_of_the_dilute_rate_constant_from_the_separate_reactants_by_ωB97M-V_L_per_mol_s": -9.5}, {"celsius": 80, "barrier_by_ωB97M-V_kJ_per_mol": 137.8, "log10_of_the_rate_per_second_with_1_mol_per_L_of_etchant": {"ωB97M-V": -7.5, "PBE0-D3(BJ)": -5.4, "r²SCAN-D4": -0.6, "LC-ωPBE-D3(BJ)": -11.5, "CCSD(T)": -6.7, "ωB97M-V in C-PCM": -7.2}}], "another_path": {"mechanism": "oxidation in one step", "points": ["the reactants' complex", {"point": "saddle 2", "what": "Between the two ends of its descents, Ge2–O5 forms, H4–O5 forms, Ge2–H4 breaks and O5–O6 breaks.", "unstable_mode_per_cm": "811i", "that_mode_mostly_changes": ["H4–O5", "Ge2–H4"], "free_energy_at_25_C_kJ_per_mol": {"ωB97M-V": 145.4, "PBE0-D3(BJ)": 120.4, "r²SCAN-D4": 80.3, "LC-ωPBE-D3(BJ)": 174.6, "CCSD(T)": 123.6, "ωB97M-V in C-PCM": 145.2}, "energy_without_thermal_terms_by_ωB97M-V_kJ_per_mol": 80.4, "centre": "Ge2", "centre's_charge": 0.67, "centre's_neighbours": [{"atoms": "Ge2–H4", "group": "H, which leaves", "length_ang": 1.666, "bond_order": 0.59, "charge": 0.05}, {"atoms": "Ge2–O1", "group": "OH", "length_ang": 1.827, "bond_order": 0.75, "charge": -0.88, "hydrogen_bonds_accepted": 0, "angle_from_the_leaving_atom": 106}, {"atoms": "Ge2–Si3", "group": "SiH₃", "length_ang": 2.401, "bond_order": 0.95, "charge": 0.42, "angle_from_the_leaving_atom": 109}, {"atoms": "Ge2–O5", "group": "O(O)", "length_ang": 2.797, "bond_order": 0.17, "charge": -0.63, "hydrogen_bonds_accepted": 2, "angle_from_the_leaving_atom": 17}, {"atoms": "Ge2–H11", "group": "H", "length_ang": 1.542, "bond_order": 0.94, "charge": -0.08, "angle_from_the_leaving_atom": 110}], "other_changing_bonds": [{"atoms": "H4–O5", "length_ang": 1.293, "bond_order": 0.34}, {"atoms": "O5–O6", "length_ang": 1.806, "bond_order": 0.6}]}, "the products' complex"], "barrier_at_25_C_kJ_per_mol": {"ωB97M-V": 145.4, "PBE0-D3(BJ)": 120.4, "r²SCAN-D4": 80.3, "LC-ωPBE-D3(BJ)": 174.6, "CCSD(T)": 123.6, "ωB97M-V in C-PCM": 145.2}}, "net_reaction": {"about": "That bond's reaction with the neutral reagent, between separate molecules in the continuum with no explicit water, each at 1 mol/L but for water, which is pure. The path's own products may differ from these, as by taking up water. Against eight measured equilibria, ωB97M-V's net reactions are 28 kJ/mol (109%) too favourable for the four in which HF replaces a borate's OH, and 6 (47%) off on average for the rest.", "smiles": "OO + [OH][GeH2][SiH3] >> O + [OH][GeH]([OH])[SiH3]", "free_energy_at_25_C_kJ_per_mol": {"ωB97M-V": -375.3, "PBE0-D3(BJ)": -369.8, "r²SCAN-D4": -372.1, "LC-ωPBE-D3(BJ)": -375.7, "CCSD(T)": -385.5, "ωB97M-V in C-PCM": -369.8}, "energy_without_thermal_terms_by_ωB97M-V_kJ_per_mol": -392.7}, "starts_in_the_search": 7321, "series": ["Ge(SiH₃)–H, with H or OH on the centre, in which what changes is the number of OH groups on the centre", "GeH(SiH₃)(OH)–H with each etchant"], "structures_ang": {"the separate cluster": ["O 0.934 -1.454 -1.025", "Ge 0.444 0.295 -0.756", "Si -0.856 0.219 1.249", "H 1.469 -1.551 -1.828", "H -0.347 0.748 -2.002", "H 1.740 1.126 -0.638", "H -2.026 -0.675 1.054", "H -1.332 1.587 1.578", "H -0.026 -0.295 2.367"], "the reactants' complex": ["O -0.673 0.184 -0.277", "Ge -1.172 -0.602 -1.797", "Si 0.204 -2.530 -2.192", "H -1.042 0.413 -2.966", "O 0.243 2.551 -0.323", "O 0.036 2.945 1.056", "O -2.421 0.367 1.672", "O 1.958 1.471 2.267", "O 1.311 -0.831 1.012", "H -0.154 1.591 -0.347", "H -2.668 -1.009 -1.693", "H 1.631 -2.137 -2.336", "H 0.098 -3.489 -1.059", "H -0.208 -3.237 -3.436", "H 0.767 2.462 1.531", "H -2.238 1.236 2.059", "H -1.764 0.293 0.908", "H 1.781 0.587 1.841", "H 2.851 1.716 1.983", "H 0.506 -0.474 0.490", "H 0.954 -1.506 1.607"], "held point 1": ["O 3.370 2.406 -1.042", "Ge 1.798 1.447 -0.803", "Si 2.255 -0.614 0.297", "H 1.203 1.314 -2.227", "O -0.375 0.002 0.441", "O -0.729 0.836 1.586", "O -2.203 0.563 -1.316", "O -1.319 -2.318 1.169", "O -3.590 -1.694 -0.375", "H 4.030 1.880 -1.519", "H 1.000 2.481 0.015", "H 1.559 -1.759 -0.337", "H 2.019 -0.548 1.758", "H 3.720 -0.891 0.133", "H -0.241 1.660 1.410", "H -2.578 1.422 -1.071", "H -1.469 0.385 -0.632", "H -1.450 -2.280 2.128", "H -0.914 -1.420 0.921", "H -3.216 -0.868 -0.758", "H -2.869 -2.004 0.219"], "intermediate 1": ["O 2.015 0.196 -0.999", "Ge 0.607 -0.170 0.364", "Si 2.152 -0.838 2.060", "H -0.008 -1.222 -0.581", "O -1.056 -0.715 1.563", "O -1.205 0.204 2.681", "O -3.029 0.008 -0.058", "O 0.591 0.804 -3.149", "O -2.036 1.354 -2.315", "H 2.572 0.945 -0.736", "H 0.063 1.273 0.360", "H 2.776 -2.135 1.679", "H 1.511 -1.016 3.392", "H 3.247 0.159 2.205", "H -0.774 -0.271 3.412", "H -3.503 -0.800 -0.302", "H -2.307 -0.294 0.571", "H 1.172 0.573 -2.362", "H 0.623 0.023 -3.722", "H -1.115 1.091 -2.538", "H -2.294 0.830 -1.524"], "saddle 1": ["O -1.085 -3.448 -0.622", "Ge -0.841 -1.669 -0.019", "Si 1.533 -1.386 -0.154", "H -1.800 -0.961 -1.161", "O -0.929 1.652 0.728", "O -1.396 0.261 -0.266", "O -0.058 0.389 2.938", "O 1.051 3.025 -0.451", "O 0.066 1.213 -2.429", "H -0.775 -3.552 -1.535", "H -1.469 -1.884 1.371", "H 1.942 -0.006 0.207", "H 1.992 -1.678 -1.538", "H 2.209 -2.342 0.765", "H -0.501 0.832 -1.716", "H -0.463 -0.491 2.913", "H -0.413 0.847 2.128", "H 1.862 2.678 -0.049", "H 0.311 2.552 0.023", "H -1.803 2.065 0.813", "H 0.567 1.901 -1.946"], "the products' complex": ["O 2.157 -0.433 0.935", "Ge 1.074 0.945 0.398", "Si 1.163 1.096 -2.001", "H -1.720 1.222 -0.078", "O -0.579 0.608 0.920", "O -2.429 1.593 -0.690", "O -1.294 -1.798 0.212", "O 1.187 -2.662 -0.484", "O -1.093 0.881 3.472", "H 1.914 -1.254 0.448", "H 1.678 2.141 1.174", "H 0.378 -0.018 -2.595", "H 0.587 2.383 -2.472", "H 2.564 1.002 -2.492", "H -2.575 0.896 -1.346", "H -1.907 -1.690 -0.530", "H -1.039 -0.851 0.487", "H 0.246 -2.396 -0.307", "H 1.316 -2.511 -1.432", "H -0.750 0.078 3.891", "H -0.877 0.769 2.489"], "saddle 2": ["O -0.039 0.302 -1.980", "Ge -1.608 0.508 -1.068", "Si -2.042 2.846 -0.742", "H -1.391 -0.221 0.415", "O -0.467 -0.695 1.185", "O 0.547 -1.414 2.496", "O 1.627 0.744 0.265", "O 2.732 -1.940 0.972", "O 0.447 -2.436 -0.707", "H 0.701 0.531 -1.373", "H -2.629 -0.285 -1.909", "H -0.913 3.429 0.026", "H -3.304 3.017 0.022", "H -2.156 3.534 -2.053", "H 0.576 -0.617 3.049", "H 0.851 0.271 0.684", "H 2.328 0.071 0.321", "H 2.014 -1.721 1.625", "H 2.203 -2.237 0.205", "H 0.083 -1.866 0.028", "H 0.441 -1.822 -1.462"]}, "run_times": ["search by a learned potential (OrbMol-v2) plus a model of solvation, 2 runs (12 to 21 atoms): 329 to 1,605 s each on 16 vCPUs (AMD EPYC, Intel Xeon).", "convergence of saddles, with the descents to their ends, by B3LYP-D4 in C-PCM water, in PySCF, 3 runs (21 atoms): 398 to 732 s each on 8 vCPUs (AMD EPYC, Intel Xeon).", "relaxation of the lowest candidates by B3LYP-D4 in C-PCM water, in PySCF, 3 runs (21 atoms): 273 to 376 s each on 8 vCPUs (AMD EPYC, Intel Xeon).", "vibrations by B3LYP-D4 in C-PCM water, in PySCF, 6 runs (21 atoms): 422 to 606 s each on 16 vCPUs (AMD EPYC, Intel Xeon).", "search by a learned potential (OrbMol-v2) plus a model of solvation, 4 runs (3 to 10 atoms): 10 to 291 s each on 4 vCPUs (AMD EPYC).", "relaxation of the lowest candidates by B3LYP-D4 in C-PCM water, in PySCF, 5 runs (3 to 12 atoms): 17 to 139 s each on 4 vCPUs (AMD EPYC).", "vibrations by B3LYP-D4 in C-PCM water, in PySCF, 5 runs (3 to 12 atoms): 7 to 170 s each on 4 vCPUs (AMD EPYC, Intel Xeon).", "def2-TZVPD single points in PySCF, in four functionals in SMD water, and in ωB97M-V also in C-PCM and a vacuum, 11 runs (3 to 21 atoms): 18 to 529 s each on 4 vCPUs (AMD EPYC, Intel Xeon)."]}